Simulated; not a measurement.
{"step": "CH2CHCC* → CHCHCC* + H*", "face": "IrAl(110)", "about": "Part of a network of reactions for the thermal atomic layer deposition of IrAl on itself. The slab was cut from the crystal at rev-vdW-DF2's lattice (a = 3.006 Å), and is 6.5 Å thick, with its lowest 50% of atoms held and Al and Ir outermost. In rev-vdW-DF2 it had the lowest surface energy, by only 1 to 3%, of 8 endings of 5 low-index faces that aren't polar, each in its smallest cell, at chemical potentials midway between those of the film's equilibria with its two neighbouring solids. In rev-vdW-DF2's tests of this slab with Cl, CO and an adatom, a finer k-mesh than the energies' moved an energy of adsorption by up to 0.04 eV (2.2%), a wider cell (where the site was the same) by 0.02 eV (1.0%), and more held layers by 0.08 eV (4.1%), where the percentages are of those energies' mean size.", "method": "Plane-wave PAW DFT in our DFT code. rev-vdW-DF2 made the structures and vibrations, from starts that learned potentials proposed, and r²SCAN+rVV10, optB88-vdW and RPBE are single points on those structures. optB88-vdW is close kin to rev-vdW-DF2, so their agreement shows little, and RPBE has no dispersion, so it binds large fragments too weakly. A star marks what is adsorbed. Each fragment is alone in its cell on a clean face, where a film that grows is crowded and rough. Energies are electronic, with no zero-point energy unless they say so. The slab is Al32Ir32, with its lowest 32 atoms held, in a cell of 1.02 nm² by 22.5 Å, with a dipole correction. Its k-mesh is 2×2 shifted for structures and 3×3 for energies, which are extrapolated from a Gaussian smearing of 0.2 eV. Each energy had a search for lower electronic states. rev-vdW-DF2's also tested for a magnet, and the other methods have spin only where it found one. Wavenumbers are with the slab held still, so by the reduced mass the stretch of a bond to one of its atoms is too low, by up to about half where that atom is much the lighter. Reactants and products are each at their lowest found, and apart, from runs that aren't among those timed here. Atoms count as bonded within 1.22 times the sum of their covalent radii plus 0.1 Å, and hollows of different stacking aren't told apart.", "search": "The learned potential PET-MAD began 18 scans and 40 guesses with the bonds half made, and refined the lowest, which it also tried at 24 other places. Another learned potential climbed from 32 copies of the lowest tops. DFT tried 3 of the lowest paths, and a lower one may exist. Moves between sites and conformers are taken to be faster than the step. One calculator jumped between all these structures, which is the likely cause of any warning on its trajectory's energy.", "known_errors": ["Against 15 barriers of small molecules on Ru, Rh, Ir and NiAl, derived from measurements (three are those of functionals that match molecular beams, one of them RPBE), the mean absolute error was 0.41 eV (46% of the mean size) in rev-vdW-DF2, 0.50 (55%) in r²SCAN+rVV10, 0.35 (39%) in optB88-vdW and 0.16 (18%) in RPBE. On average rev-vdW-DF2 put the 7 from the gas 0.56 eV (77%) too low, the 5 splittings on the surface 0.29 eV (31%) too low and the 3 recombinations 0.28 eV (22%) too high. In rev-vdW-DF2, 29 differences between them of over 0.2 eV (0.87 on average) were 58% off, and 86% had the right sign. So rev-vdW-DF2 missed our pass mark (0.2 eV and 25%, with differences under 50% off and 85% right in sign). RPBE met it. Trends between faces are barely tested. No measured case had a halogen, a precursor or a large ligand, or was on Mo or a silicide.", "A random 162 steps were searched again on PET-MAD alone, about three times as hard and from another seed. In rev-vdW-DF2 its top was over 0.1 eV lower (about 14% of a typical barrier) in 24, and that much higher in 11. Only 10 of the lower ones were converged saddles that lead to the products, and those were at most 0.5 eV lower.", "As a test of the program alone, VASP made r²SCAN+rVV10 single points on the same structures for 1099 steps of smaller fragments without spin. Its barriers differed from our DFT code's by a mean 0.004 eV (0.6% of their mean size), and by at most 0.03."], "outcome": "The top is a saddle that was converged on DFT's forces, with a negative curvature along its mode. DFT relaxations from its two sides gave the structures before and after it. Those could stop at 0.05 eV/Å, so either may be a shelf and no true minimum.", "top_above_the_reactants_eV": {"rev-vdW-DF2": 0.44, "r²SCAN+rVV10": 0.39, "optB88-vdW": 0.47, "RPBE": 0.44, "range": "0.08 eV, 18% of their mean size (0.08 eV without RPBE)"}, "reaction_energy_eV": {"rev-vdW-DF2": -0.33, "r²SCAN+rVV10": -0.4, "optB88-vdW": -0.33, "RPBE": -0.32, "range": "0.08 eV, 23% of their mean size (0.07 eV without RPBE)", "signs": "agree"}, "rates": {"about": "By transition-state theory, at kT/h over the highest in free energy of the top and the two sides, with no tunnelling, diffusion or count of equivalent paths. Where two fragments meet, a constant is per site, and is to be multiplied by both coverages. The adsorbate's atoms vibrate harmonically on a rigid slab, with imaginary modes and those under 50 cm⁻¹ raised to that, which understates the entropy of what is loosely bound.", "°C": [200, 300, 400], "forward": {"rev-vdW-DF2_zero_point_change_to_the_top_eV": -0.13, "rev-vdW-DF2_prefactor_over_the_top_at_300_°C_per_s": "1.6e+13", "log10_rate_constant_per_s": {"rev-vdW-DF2": [9.8, 10.5, 11.0], "r²SCAN+rVV10": [10.4, 10.9, 11.3], "optB88-vdW": [9.6, 10.3, 10.8], "RPBE": [9.9, 10.5, 11.0], "range": [0.8, 0.6, 0.5], "range_without_RPBE": [0.8, 0.6, 0.5]}}, "backward": {"rev-vdW-DF2_zero_point_change_to_the_top_eV": -0.01, "rev-vdW-DF2_prefactor_over_the_top_at_300_°C_per_s": "3.4e+12", "log10_rate_constant_per_s": {"rev-vdW-DF2": [4.4, 5.9, 6.9], "r²SCAN+rVV10": [4.2, 5.6, 6.7], "optB88-vdW": [4.1, 5.6, 6.6], "RPBE": [4.6, 6.0, 6.9], "range": [0.5, 0.4, 0.3], "range_without_RPBE": [0.3, 0.3, 0.3]}}}, "in_rev-vdW-DF2": {"apart": {"CH2CHCC*": "C to 2 Al and 1 Ir (×2); C to 1 Ir (×2)", "CHCHCC*": "C to 1 Al and 2 Ir; C to 1 Al and 1 Ir (×2)", "H*": "H to 1 Ir"}, "along_the_path": {"before": {"eV_against_the_top_on_the_structures_mesh": -0.1, "parting_C5–H6_Å": 1.15, "bonded": "C to 1 Al and 2 Ir; C to 1 Al and 1 Ir; C to 1 Ir; H to 1 Ir"}, "top": {"eV_against_the_top_on_the_structures_mesh": 0.0, "parting_C5–H6_Å": 1.44, "bonded": "C to 1 Al and 2 Ir; C to 1 Al and 1 Ir (×2); H to 1 Ir"}, "after": {"eV_against_the_top_on_the_structures_mesh": -0.52, "parting_C5–H6_Å": 2.35, "bonded": "C to 1 Al and 2 Ir; C to 1 Al and 1 Ir (×2); H to 1 Ir"}}, "at_the_top": {"bonds_to_the_slab_Å": {"C1–Ir(s)": [1.95, 2.39], "C1–Al(s)": [2.19], "C2–Al(s)": [2.23], "C2–Ir(s)": [2.32], "C5–Ir(s)": [2.16], "C5–Al(s)": [2.44], "H6–Ir(s)": [1.68]}, "own_bonds_Å": {"C1–C2": 1.3, "C2–C3": 1.43, "C3–H4": 1.1, "C3–C5": 1.39, "C5–H7": 1.09}, "bader_charge_e": -1.06, "bader_charges_e": {"C1": -0.42, "C2": -0.49, "C3": 0.01, "H4": 0.07, "C5": -0.32, "H6": 0.04, "H7": 0.06}, "work_function_eV": {"clean": 5.22, "with_it": 4.58}, "d_band_centre_of_the_bonded_atoms_when_clean_eV": -1.69, "largest_move_of_a_slab_atom_Å": 0.25, "wavenumbers_cm-1": "715i 131 224 247 282 323 384 458 480 523 694 769 907 971 1152 1279 1402 1730 1839 3027 3062", "structure_Å": "C1 0.00 0.00 1.25; C2 -1.15 -0.54 1.57; C3 -2.35 -0.79 2.29; H4 -2.29 -1.40 3.20; C5 -3.59 -0.43 1.80; H6 -3.95 0.95 1.59; H7 -4.45 -0.78 2.37; Al(s) -1.44 0.80 -0.19; Ir(s) -0.42 -1.86 -0.19; Ir(s) 1.27 0.51 -0.13; Al(s) -3.12 -1.91 -0.08; Ir(s) -4.02 0.60 -0.05"}}, "run_times": ["a search for a fragment's poses with the learned potential PET-MAD (71 atoms): 246 s on 16 vCPUs (AMD EPYC).", "a search for a step's saddles with the learned potential PET-MAD (71 atoms): 520 s on 16 vCPUs (Intel Xeon).", "rev-vdW-DF2 search for a saddle and its ends in our DFT code, with the learned potential PET-MAD choosing the steps (71 atoms): 405 s on 16 vCPUs (AMD EPYC).", "rev-vdW-DF2 relaxation of a slab in our DFT code (64 atoms): 18 s on 16 vCPUs (AMD EPYC).", "rev-vdW-DF2 single point on a slab in our DFT code, with a search for lower electronic states, 3 runs (64 to 71 atoms): 18 to 563 s each on 16 vCPUs (AMD EPYC, Intel Xeon).", "r²SCAN+rVV10 single point on a slab in our DFT code, with a search for lower electronic states, 2 runs (64 to 71 atoms): 67 to 87 s each on 16 vCPUs (AMD EPYC).", "optB88-vdW single point on a slab in our DFT code, with a search for lower electronic states, 2 runs (64 to 71 atoms): 24 to 49 s each on 16 vCPUs (AMD EPYC, Intel Xeon).", "RPBE single point on a slab in our DFT code, with a search for lower electronic states, 2 runs (64 to 71 atoms): 18 to 72 s each on 16 vCPUs (AMD EPYC).", "searches for saddles and their ends with a learned potential, and not DFT (71 atoms): 7 s on one shared H100.", "rev-vdW-DF2 force constants of an adsorbate by finite differences in our DFT code, 2 runs (71 atoms): 449 to 2,026 s each on 16 vCPUs (Intel Xeon)."]}